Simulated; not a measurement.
{"formula": "Sr2Cu(PO4)2", "space_group": "C2/m", "property": "band gap", "method": {"name": "HSE06, without phonons or spin–orbit coupling", "program": "dft", "known_error": "In our tests on nine magnetic oxides of copper, HSE06's gap was always wider than the measured one, by 1.4 eV on average."}, "notes": ["Whether the gap is direct is judged in the zone of the magnetic cell, which is twice as large as the crystal's primitive cell and folds its bands.", "Excitations within a partly filled d shell can absorb light far below this gap.", "The remaining notes are on the crystal's structure and ground state.", "r²SCAN can choose the wrong magnetic order, or give one to a crystal that really has none."], "values": {"band_gap_eV": 4.2, "gap_type": "indirect", "least_direct_gap_eV": 4.26, "sizes_of_the_largest_moments_within_atomic_spheres_μB": {"Cu": 0.76}}, "structure": {"cell": {"a": 11.536, "b": 5.079, "c": 6.578, "beta": 106.5}, "sites": [["Sr", "4i", 0.3286, 0, 0.2839], ["Cu", "2a", 0, 0, 0], ["P", "4i", 0.3577, 0, 0.7914], ["O", "4i", 0.229, 0, 0.64], ["O", "4i", 0.4511, 0, 0.6696], ["O", "8j", 0.13, 0.2548, 0.0608]], "relaxed_in": "r²SCAN", "starting_structure": "a calculated one from the Open Quantum Materials Database"}, "ground_state": {"method": "r²SCAN", "program": "dft", "energy_above_hull_meV_per_atom": 0, "band_gap_eV": 1.88, "magnetic_order": "antiferromagnetic"}, "notes_on_the_results": {"notes": ["The remaining notes are on the crystal's structure and ground state.", "The crystal's relaxation began in space group P-1 with 13 atoms in the primitive cell, and ended within 0.03 Å of the higher symmetry of space group C2/m."]}, "run_times": {"this_property": ["HSE06 single point with band energies (26 atoms, 24 k-points, bands at 7 k-points, spin-polarised): 48 s on 16 vCPUs (AMD EPYC)."]}}